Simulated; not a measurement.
{"formula": "SrTeS2", "space_group": "C2/c", "property": "Seebeck coefficient against doping and temperature", "of": {"carriers": "electrons"}, "method": {"name": "Boltzmann equation at a constant relaxation time, on r²SCAN's bands with spin–orbit coupling and without rVV10", "program": "The DFT code and BoltzTraP2 26.3.1", "known_error": "In our tests on 18 doped crystals with gaps under 1 eV in r²SCAN, it missed 76 measured coefficients by 24 μV/K in the median, and nine in ten by under 100."}, "notes": ["BoltzTraP2 interpolated the bands from 495 k-points that symmetry leaves distinct, and misses further points near the edges by about 1 meV.", "Each mass is that of one parabolic band with as many electrons and the same conductivity or Seebeck coefficient. Those are of the electrons alone, and count the undoped crystal's own among them.", "The values without an axis are for grains of all orientations side by side. In so low a symmetry the axes are the conductivity's principal ones, which are found anew at each doping and temperature.", "While one sign of carrier conducts, the coefficient depends on how the relaxation time changes with energy, and not on its length. The second set of values has scattering in proportion to the density of states, which in doped crystals missed measurements by more, nearly always falling short, and sometimes had the wrong sign.", "Doping only moves the Fermi level in the static crystal's bands, which is crude at 10²¹ per cm³. Phonon drag and polarons are left out, and whether the crystal can be so doped or so heated isn't calculated.", "The remaining notes are on the crystal's structure and ground state.", "Without spin–orbit coupling, a narrow gap in r²SCAN+rVV10 of a compound of Sb, Te, Hg or Tl can be too wide as well as too narrow."], "caution": "Some of these results are doubtful; see the notes after them.", "values": {"net_doping_per_cm3": [1e+18, 1e+19, 1e+20, 1e+21], "seebeck_coefficient_microvolt_per_K": {"300 K": [-446, -252, -100, -50], "600 K": [-558, -363, -191, -94], "900 K": [-485, -443, -264, -130]}, "seebeck_coefficient_with_scattering_by_density_of_states_microvolt_per_K": {"300 K": [-399, -204, -44, -21], "600 K": [-480, -283, -104, -36], "900 K": [-486, -343, -159, -57]}, "seebeck_coefficient_by_axis_microvolt_per_K": {"best conducting": {"300 K": [-441, -247, -96, -52], "600 K": [-554, -359, -196, -96], "900 K": [-499, -450, -270, -134]}, "second": {"300 K": [-448, -254, -102, -52], "600 K": [-563, -368, -188, -96], "900 K": [-480, -441, -263, -132]}, "third": {"300 K": [-468, -274, -110, -9], "600 K": [-559, -362, -174, -27], "900 K": [-409, -404, -216, -49]}}, "conductivity_over_relaxation_time_1e18_per_ohm_m_s": {"300 K": [0.066, 0.65, 6.0, 48], "600 K": [0.06, 0.59, 5.6, 48], "900 K": [0.1, 0.55, 5.3, 47]}, "conductivity_over_relaxation_time_by_axis_1e18_per_ohm_m_s": {"best conducting": {"300 K": [0.098, 0.97, 8.5, 72], "600 K": [0.085, 0.85, 7.9, 72], "900 K": [0.15, 0.79, 7.6, 71]}, "second": {"300 K": [0.089, 0.89, 8.3, 67], "600 K": [0.083, 0.82, 7.8, 67], "900 K": [0.14, 0.78, 7.4, 66]}, "third": {"300 K": [0.01, 0.11, 1.2, 5.4], "600 K": [0.011, 0.11, 1.1, 5.0], "900 K": [0.018, 0.091, 0.85, 4.5]}}, "undoped_seebeck_coefficient_microvolt_per_K": {"600 K": -494, "900 K": -395}, "undoped_seebeck_coefficient_with_scattering_by_density_of_states_microvolt_per_K": {"600 K": -762, "900 K": -512}, "undoped_seebeck_coefficient_by_axis_microvolt_per_K": {"best conducting": {"600 K": -479, "900 K": -388}, "second": {"600 K": -510, "900 K": -416}, "third": {"600 K": -490, "900 K": -286}}, "undoped_conductivity_over_relaxation_time_1e18_per_ohm_m_s": {"600 K": 0.0022, "900 K": 0.074}, "undoped_conductivity_over_relaxation_time_by_axis_1e18_per_ohm_m_s": {"best conducting": {"600 K": 0.0031, "900 K": 0.1}, "second": {"600 K": 0.003, "900 K": 0.1}, "third": {"600 K": 0.00039, "900 K": 0.013}}, "undoped_carriers_of_each_sign_per_cm3": {"600 K": 2.9e+16, "900 K": 1.1e+18}, "fermi_level_above_the_conduction_band_bottom_eV": {"300 K": [-0.07, -0.01, 0.1, 0.33], "600 K": [-0.2, -0.08, 0.07, 0.31], "900 K": [-0.32, -0.18, 0.01, 0.29]}, "conductivity_mass_in_electron_masses": {"300 K": [0.43, 0.43, 0.47, 0.59], "600 K": [0.47, 0.48, 0.5, 0.59], "900 K": [0.52, 0.52, 0.54, 0.6]}, "seebeck_mass_in_electron_masses": {"300 K": [0.69, 0.69, 0.77, 1.7], "600 K": [0.83, 0.84, 0.95, 1.7], "900 K": [1.1, 1.1, 1.2, 1.7]}, "highest_power_factor_over_relaxation_time_1e10_W_per_m_K2_s": {"300 K": 12, "600 K": 42, "900 K": 80}, "doping_at_that_power_factor_per_cm3": {"300 K": 1e+21, "600 K": 1e+21, "900 K": 1e+21}, "seebeck_coefficient_at_that_power_factor_microvolt_per_K": {"300 K": -50, "600 K": -94, "900 K": -130}, "with_a_coefficient_of_at_least_100_microvolt_per_K": {"highest_power_factor_over_relaxation_time_1e10_W_per_m_K2_s": {"300 K": 5.9, "600 K": 40}, "doping_at_that_power_factor_per_cm3": {"300 K": 1e+20, "600 K": 8e+20}, "seebeck_coefficient_at_that_power_factor_microvolt_per_K": {"300 K": -101, "600 K": -100}}, "gap_of_these_bands_eV": 0.93}, "structure": {"cell": {"a": 8.267, "b": 7.835, "c": 7.735, "beta": 116.31}, "sites": [["Sr", "4e", 0, 0.1553, 0.25], ["Te", "4e", 0, 0.6555, 0.25], ["S", "8f", 0.2536, 0.0473, 0.6568]], "relaxed_in": "r²SCAN+rVV10", "starting_structure": "a calculated one from the Alexandria database"}, "ground_state": {"method": "r²SCAN+rVV10", "program": "dft", "energy_above_hull_meV_per_atom": 67, "magnetic_order": "none"}, "notes_on_the_results": {"notes": ["The undoped crystal's own electrons and holes change the coefficient by 10 μV/K or more up to 10¹⁸ per cm³ at 900 K, and the second set's often at heavier doping and lower temperature too. Those values hang on the gap, and on giving electrons and holes the same relaxation time. r²SCAN usually makes a gap too narrow. HSE06 gives these bands a gap of 1.45 eV.", "The bands have a gap of 0.93 eV, against a gap of 0.91 eV without spin–orbit coupling.", "Within 0.3 eV of their bottom, the conduction bands have minima at the zone-boundary point k = (0, 1, 0) (one valley), at the zone-boundary point k = (0, 1, 0) (one valley, 0.07 eV higher) and at the zone-boundary point k = (0, 1, 0) (one valley, 0.27 eV higher). Here k is in the reciprocal axes of the conventional cell. Valleys with a barrier of under 15 meV between them count as one.", "The undoped values hang on the gap, and the coefficient above all on the assumption that electrons and holes have the same relaxation time. At 600 K they hold only for a perfect crystal, since a real one's defects can outnumber so few carriers. At 300 K the gap is too wide for the sums to give them.", "The highest power factor is sought among the dopings of 10¹⁷ to 10²¹ per cm³ that give the coefficient the carriers' own sign, and leave the Fermi level within 0.5 eV of the gap. At 300, 600 and 900 K it is still rising at one of those limits. At 300 and 600 K its coefficient is under 100 μV/K in size, so the carriers' own conduction of heat would leave a poor thermoelectric."]}, "run_times": {"this_property": ["r²SCAN single point, 2 runs (8 atoms): 11 s (45 k-points) and 17 s (192 k-points) on 4 vCPUs (AMD EPYC).", "r²SCAN single point with band energies (8 atoms, 128 k-points, bands at 150 k-points): 14 s on 16 vCPUs (AMD EPYC).", "r²SCAN single point with band energies, 3 runs (8 atoms, 128 k-points): from 12 s (bands at 15 k-points) to 15 s (bands at 41 k-points) on 4 vCPUs (AMD EPYC), summing to 41 s.", "r²SCAN+SOC single point with band energies, 4 runs (8 atoms, 100 k-points): from 14 s (bands at 5 k-points) to 53 s (bands at 268 k-points) on 16 vCPUs (Intel Xeon), summing to 2.2 min.", "BoltzTraP2, band interpolation and Boltzmann transport (8 atoms, 7 bands, 495 irreducible k-points): 14 s on 4 vCPUs (AMD EPYC).", "BoltzTraP2, band interpolation and search for valleys (8 atoms, 7 bands, 495 irreducible k-points): 13 s on 4 vCPUs (AMD EPYC).", "Together these used 46 vCPU-minutes."]}}